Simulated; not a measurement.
{"formula": "InPO4", "space_group": "I4_1/amd", "property": "spin–orbit splittings at the band edges", "method": {"name": "r²SCAN with spin–orbit coupling", "program": "dft", "known_error": "In our tests on 11 semiconductors with no atom heavier than tellurium, r²SCAN's split-off energies were typically 5% under the measured ones (in Carrier and Wei, arXiv:cond-mat/0403409), while its gaps are usually too narrow, and its spin splittings have had only one test against measurement (Sakano et al., arXiv:1205.3005)."}, "notes": ["The bands, and so the gap, were made self-consistent with spin–orbit coupling, with no atom moved.", "The crystal has an inversion, which with time reversal keeps every level twofold, so no band's spins are split.", "The remaining notes are on the crystal's structure and ground state.", "The gap in r²SCAN is typically 20 to 30% too narrow, by our tests."], "values": {"r²SCAN_gap_without_the_coupling_eV": 3.98, "r²SCAN_gap_with_the_coupling_eV": 3.98, "valence_top_at": "Γ", "conduction_bottom_at": "Γ", "valence_spin_splitting_meV": 0, "valence_spin_splitting_coefficient_α_eV_Å": 0, "conduction_spin_splitting_meV": 0, "conduction_spin_splitting_coefficient_α_eV_Å": 0}, "measured": ["Measured on InPO4 (Cmcm): band gap 3.8 eV.", "Measured on InPO4 (orthorhombic, Cmcm): band gap 4.5 eV."], "structure": {"origin_choice": 2, "cell": {"a": 6.688, "c": 5.903}, "sites": [["In", "4a", 0, 0.75, 0.125], ["P", "4b", 0, 0.25, 0.375], ["O", "16h", 0, 0.072, 0.2087]], "relaxed_in": "r²SCAN", "starting_structure": "a calculated one from the Open Quantum Materials Database"}, "ground_state": {"method": "r²SCAN", "program": "dft", "energy_above_hull_meV_per_atom": 38, "magnetic_order": "none"}, "notes_on_the_results": {"notes": ["Without the coupling, the valence edge at Γ has three levels within 60 meV. With it, the second pair of levels there lies 48 meV lower than the first, and the third 71 meV lower. The closest fit to one threefold level has a split-off energy of 28 meV. That doesn't count as a value, since unrelated levels can fit so small an energy by chance.", "Without the coupling, the conduction edge isn't a threefold level that lies clear of the other bands, so it gets no split-off energy.", "The remaining notes are on the crystal's structure and ground state.", "The crystal lies 38 meV per atom above another structure of this formula, a measured one (COD 2310636) in space group Cmcm."]}, "run_times": {"this_property": ["r²SCAN+SOC single point with band energies (12 atoms, 4×4×4 k-mesh, with a search for the band edges over many further k-points): 9 s on 16 vCPUs (Intel Xeon)."]}}